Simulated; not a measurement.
{"formula": "V5Ge3", "space_group": "P6_3/mcm", "property": "shifts of the vibrations at Γ with pressure", "method": {"name": "harmonic modes at Γ, from force constants by displacements in r²SCAN, in cells with 2% less and more volume, with the shape and atoms relaxed, in the same magnetic order", "program": "The DFT code, with our own scripts for the modes and their slopes", "known_error": "In our only test on a metal, Sb, the slope was nearly twice the measured one, while in 14 insulators without moments, half of 62 measured slopes, all under 10 cm⁻¹ per GPa, were met within 0.4."}, "notes": ["A Grüneisen parameter is −d ln ν/d ln V, and a slope is that times the frequency over the bulk modulus, both at zero pressure and 0 K.", "In our tests, two codes' Grüneisen parameters differed by up to 0.15 for lines above 170 cm⁻¹, and mostly by up to 0.4 for those from 90 to 150, and none under 90 was compared. For a line near 90 cm⁻¹ that pressure softens fast, they were −5.9 and −4.4.", "In our tests on 20 non-magnetic metals in r²SCAN, 1.5 times the k-points along each axis changed the highest line's Grüneisen parameter by 3% or less in 18, and by 10 and 14% in the other two.", "The magnetic order lowers the symmetry, and so splits some lines. Their means are given.", "The k-points can move a metal's low modes far: in our tests a denser mesh raised one by half in one metal, and made a large imaginary one real in another.", "The remaining notes are on the crystal's structure and ground state.", "A real form can lie above another if it is made at high pressure or temperature. DFT can also misrank two forms, as r²SCAN puts rutile above anatase, and hcp Co above bcc.", "r²SCAN can give a metal moments that are too large, or that the real one lacks, and can choose the wrong order."], "caution": "Some of these results are doubtful; see the notes after them.", "structure": {"cell": {"a": 7.296, "c": 4.973}, "sites": [["V", "4d", "1/3", "2/3", 0], ["V", "6g", 0.2503, 0, 0.25], ["Ge", "6g", 0.6103, 0, 0.25]], "relaxed_in": "r²SCAN", "starting_structure": "a calculated one from the Materials Project"}, "values": {"highest_mode_slope_cm-1_per_GPa": 4.8, "highest_mode_gruneisen_parameter": 1.69, "least_gruneisen_parameter_of_modes_from_50_cm-1": null, "modes": [{"frequency_cm-1": 101, "symmetry": "B1u", "allowed_in": "neither Raman nor infrared", "gruneisen_parameter": -1.3, "slope_cm-1_per_GPa": -1.1, "kinetic_energy_and_motion": "V 66%, Ge 34%"}, {"frequency_cm-1": 120, "symmetry": "E1g", "allowed_in": "Raman", "gruneisen_parameter": 0.5, "slope_cm-1_per_GPa": 0.5, "kinetic_energy_and_motion": "Ge 56%, V 44%"}, {"frequency_cm-1": 120, "symmetry": "E2u", "allowed_in": "neither Raman nor infrared", "gruneisen_parameter": 0.6, "slope_cm-1_per_GPa": 0.6, "kinetic_energy_and_motion": "Ge 55%, V 45%"}, {"frequency_cm-1": 125, "symmetry": "B2g", "allowed_in": "neither Raman nor infrared", "gruneisen_parameter": 1.0, "slope_cm-1_per_GPa": 1.1, "kinetic_energy_and_motion": "V 66%, Ge 34%"}, {"frequency_cm-1": 130, "symmetry": "A1g", "allowed_in": "Raman", "gruneisen_parameter": 1.9, "slope_cm-1_per_GPa": 2.0, "kinetic_energy_and_motion": "V 69%, Ge 31%"}, {"frequency_cm-1": 139, "symmetry": "E2g", "allowed_in": "Raman", "gruneisen_parameter": null, "slope_cm-1_per_GPa": null, "kinetic_energy_and_motion": "Ge 54%, V 46%"}, {"frequency_cm-1": 157, "symmetry": "A2g", "allowed_in": "neither Raman nor infrared", "gruneisen_parameter": 1.2, "slope_cm-1_per_GPa": 1.6, "kinetic_energy_and_motion": "Ge 57%, V 43%"}, {"frequency_cm-1": 177, "symmetry": "E1u", "allowed_in": "infrared", "gruneisen_parameter": 0.88, "slope_cm-1_per_GPa": 1.3, "kinetic_energy_and_motion": "V 55%, Ge 45%"}, {"frequency_cm-1": 185, "symmetry": "E2g", "allowed_in": "Raman", "gruneisen_parameter": 0.32, "slope_cm-1_per_GPa": 0.5, "kinetic_energy_and_motion": "V 90%"}, {"frequency_cm-1": 196, "symmetry": "B2u", "allowed_in": "neither Raman nor infrared", "gruneisen_parameter": 1.48, "slope_cm-1_per_GPa": 2.4, "kinetic_energy_and_motion": "Ge 57%, V 43%"}, {"frequency_cm-1": 204, "symmetry": "A2u", "allowed_in": "infrared", "gruneisen_parameter": 0.96, "slope_cm-1_per_GPa": 1.6, "kinetic_energy_and_motion": "V 85%, Ge 15%"}, {"frequency_cm-1": 204, "symmetry": "E1u", "allowed_in": "infrared", "gruneisen_parameter": 0.8, "slope_cm-1_per_GPa": 1.4, "kinetic_energy_and_motion": "V 70%, Ge 30%"}, {"frequency_cm-1": 209, "symmetry": "E2g", "allowed_in": "Raman", "gruneisen_parameter": 1.31, "slope_cm-1_per_GPa": 2.2, "kinetic_energy_and_motion": "Ge 58%, V 42%"}, {"frequency_cm-1": 211, "symmetry": "B1g", "allowed_in": "neither Raman nor infrared", "gruneisen_parameter": 1.32, "slope_cm-1_per_GPa": 2.3, "kinetic_energy_and_motion": "V 100%"}, {"frequency_cm-1": 216, "symmetry": "E1g", "allowed_in": "Raman", "gruneisen_parameter": 0.81, "slope_cm-1_per_GPa": 1.4, "kinetic_energy_and_motion": "V 74%, Ge 26%; stretches V–Ge"}, {"frequency_cm-1": 219, "symmetry": "E2u", "allowed_in": "neither Raman nor infrared", "gruneisen_parameter": 1.28, "slope_cm-1_per_GPa": 2.3, "kinetic_energy_and_motion": "V 58%, Ge 42%; stretches V–Ge"}, {"frequency_cm-1": 231, "symmetry": "B2g", "allowed_in": "neither Raman nor infrared", "gruneisen_parameter": 1.44, "slope_cm-1_per_GPa": 2.8, "kinetic_energy_and_motion": "Ge 66%, V 34%; stretches V–Ge"}, {"frequency_cm-1": 235, "symmetry": "A2u", "allowed_in": "infrared", "gruneisen_parameter": 1.38, "slope_cm-1_per_GPa": 2.7, "kinetic_energy_and_motion": "V 61%, Ge 39%; stretches V–Ge"}, {"frequency_cm-1": 247, "symmetry": "B1u", "allowed_in": "neither Raman nor infrared", "gruneisen_parameter": 0.84, "slope_cm-1_per_GPa": 1.7, "kinetic_energy_and_motion": "Ge 62%, V 38%; stretches V–Ge"}, {"frequency_cm-1": 253, "symmetry": "A1g", "allowed_in": "Raman", "gruneisen_parameter": 1.11, "slope_cm-1_per_GPa": 2.3, "kinetic_energy_and_motion": "Ge 69%, V 31%; stretches V–Ge"}, {"frequency_cm-1": 288, "symmetry": "E2u", "allowed_in": "neither Raman nor infrared", "gruneisen_parameter": 1.33, "slope_cm-1_per_GPa": 3.2, "kinetic_energy_and_motion": "V 96%; stretches V–Ge"}, {"frequency_cm-1": 291, "symmetry": "E2g", "allowed_in": "Raman", "gruneisen_parameter": 1.63, "slope_cm-1_per_GPa": 3.9, "kinetic_energy_and_motion": "V 58%, Ge 42%; stretches V–Ge"}, {"frequency_cm-1": 297, "symmetry": "A2g", "allowed_in": "neither Raman nor infrared", "gruneisen_parameter": 1.37, "slope_cm-1_per_GPa": 3.3, "kinetic_energy_and_motion": "V 89%"}, {"frequency_cm-1": 301, "symmetry": "E1u", "allowed_in": "infrared", "gruneisen_parameter": 1.45, "slope_cm-1_per_GPa": 3.6, "kinetic_energy_and_motion": "V 71%, Ge 29%; stretches V–Ge"}, {"frequency_cm-1": 318, "symmetry": "E1g", "allowed_in": "Raman", "gruneisen_parameter": 1.43, "slope_cm-1_per_GPa": 3.8, "kinetic_energy_and_motion": "V 81%, Ge 19%; stretches V–Ge"}, {"frequency_cm-1": 319, "symmetry": "E2g", "allowed_in": "Raman", "gruneisen_parameter": 1.53, "slope_cm-1_per_GPa": 4.0, "kinetic_energy_and_motion": "V 64%, Ge 36%; stretches V–Ge"}, {"frequency_cm-1": 320, "symmetry": "B2u", "allowed_in": "neither Raman nor infrared", "gruneisen_parameter": 1.58, "slope_cm-1_per_GPa": 4.2, "kinetic_energy_and_motion": "V 57%, Ge 43%; stretches V–Ge"}, {"frequency_cm-1": 323, "symmetry": "B1u", "allowed_in": "neither Raman nor infrared", "gruneisen_parameter": 1.57, "slope_cm-1_per_GPa": 4.2, "kinetic_energy_and_motion": "V 96%"}, {"frequency_cm-1": 323, "symmetry": "E1u", "allowed_in": "infrared", "gruneisen_parameter": 1.69, "slope_cm-1_per_GPa": 4.5, "kinetic_energy_and_motion": "Ge 50%, V 50%; stretches V–Ge"}, {"frequency_cm-1": 347, "symmetry": "A2g", "allowed_in": "neither Raman nor infrared", "gruneisen_parameter": 1.69, "slope_cm-1_per_GPa": 4.8, "kinetic_energy_and_motion": "V 68%, Ge 32%; stretches V–Ge"}], "bulk_modulus_GPa": 121, "percent_change_of_axes_for_1_percent_of_volume": {"a": 0.3, "c": 0.4}}, "ground_state": {"method": "r²SCAN", "program": "dft", "energy_above_hull_meV_per_atom": 39, "magnetic_order": "ferrimagnetic"}, "notes_on_the_results": {"notes": ["The line at 139 cm⁻¹ moves too unevenly on the two sides to have a single slope. Squeezing and stretching give Grüneisen parameters of 2.12 and 0.79. Any other figure for such a line is the mean of the two sides', and counts as no value.", "If it's really a metal, free electrons largely hide the infrared lines.", "A separate calculation of its harmonic spectrum, by frozen waves, found no imaginary mode at its own wavevectors.", "The remaining notes are on the crystal's structure and ground state.", "The crystal lies 39 meV per atom above another structure of this formula, one from the Materials Project in space group I4/mcm.", "A non-collinear magnetic order, of which none was calculated, is likely to be lower.", "In its magnetic order, a distortion strains the crystal by up to 0.6% and shifts atoms by up to 0.03 Å, which is averaged out in the structure that is given."]}, "run_times": {"this_property": ["r²SCAN relaxation in a fixed cell, 7 runs (16 atoms, 384 k-points, spin-polarised): from 86 s (3 steps) to 2.5 min (6 steps) on 16 vCPUs (AMD EPYC), summing to 14 min.", "r²SCAN finite-difference Γ-point phonons with their ground state, 3 runs (16 atoms, 384 k-points, spin-polarised): 60 to 61 min each on 16 vCPUs (AMD EPYC), summing to 3.0 h.", "Together these used 52 vCPU-hours."]}}